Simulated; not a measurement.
{"film": "amorphous In–Ga–Zn oxide (In:Ga:Zn = 3:2:1)", "defect": "one H in an oxygen vacancy", "method": "Plane-wave PAW DFT in VASP 6.6.1, with the potentials In_d, Ga_d_GW, Zn, O and H, at 450 eV, in a periodic amorphous cell of about 72 metal atoms, made self-consistent at the one k-point (¼, ¼, ¼). Each run begins with a rough one in PBEsol, which in a charged cell gives a BRMIX warning, as it starts from neutral atoms. Every run is a single point at a structure that r²SCAN relaxed in our DFT code, in a cell that a learned potential had quenched. A defect's structure is a minimum from a search about one site. It needn't be the lowest there, nor its charge the stable one. The cell has one defect for about 100 O, and a uniform background cancels any charge. Its O are matched to the perfect film's by the least movement, which also names any vacant site, and a distance from the defect is from the nearest of that site and its H. r²SCAN and LAK are meta-GGAs, and HSE06 is a screened hybrid. A quadrupole coupling, as NMR sees it, is C_Q = eQV_zz/h, where V_zz is the largest principal value in size of the electric field gradient at the nucleus, with the atoms at rest and no spin. η is that tensor's asymmetry, from 0 to 1, and near 1 the sign of C_Q means little. Q is 2.85783 for ²H, −25.58 for ¹⁷O, 772 for ¹¹⁵In, 107 for ⁷¹Ga and 122 for ⁶⁷Zn, in mb (Pyykkö, Mol. Phys. 116, 1328, 2018), the last good to 8%. The cores are frozen, so their polarisation is left out. The atoms described are any H, any hydroxyl's O, the nearest metal to any H on metal and, where electrons are trapped, the nearby metal or pair of metals whose spheres gain most s electrons in r²SCAN. Beside an H, those must also match the metals that hold the electrons in our DFT code. If that leaves no O or no metal, the most changed one is added, which is that within 4 Å whose 1s level the defect moves most, up or down. In, Ga and Zn count as bonded to O within 2.65, 2.35 and 2.5 Å, and to H within 2.45, 2.2 and 2.25, and H to O within 1.3.", "film's_making": "The film is modelled by 8 cubic, periodic and stoichiometric cells of 174 atoms, with no surface and no hydrogen of their own. A learned potential cooled each from a melt, at 10 K/ps from 1,900 to 700 K, at no pressure. r²SCAN relaxed the cells to zero pressure, though a cube keeps a shear stress of about 1 GPa, and aged them: it put a vacancy (neutral, and +2) or a proton at each O, or a hydride beside each metal atom, relaxed, undid that and relaxed again, and kept any form that was over 0.04 eV lower with no O–O or metal–metal bond. A wider search can still find lower ones. A sputtered or ALD film isn't made so, and its structure may differ.", "known_errors": "Against PySCF's r²SCAN with all electrons in 11 small molecules, the gradients at In, Ga and Zn were on average 10 to 12% too small with the usual potentials, and 2 to 4% with semicore ones, which free the next s and p shells. With either they were about 4% too small at O, and 3% too large at H. In four cells of amorphous InGaZnO₄, semicore potentials raised In's by 10%, Ga's by 9% and Zn's by 4%. No value here is corrected for that. In five defects' cells with the usual potentials, a cutoff of 600 eV or four k-points moved an element's in r²SCAN by under 1% on average. No larger cell was tried, and no second code has repeated a film.", "lab_check": "Against seven measured couplings of Zn, Ga and O in crystalline oxides and hydroxides, r²SCAN's median miss was 20%, which misses our bar of 15%, LAK's 20% and HSE06's 18%. r²SCAN's were 20 to 26% too small at three Ga, 43% at the one Zn, and up to 17% too large at three O. With semicore potentials, which we tried afterwards, its median miss was 18%. We found none at In or H, or in a film.", "series": "Quadrupole couplings: single H atoms in oxygen vacancies in amorphous In–Ga–Zn oxide (In:Ga:Zn = 3:2:1)", "cell": {"name": "cell 3, site 118", "atoms_with_no_defect": "In36 Ga24 Zn12 O102", "side_Å": 12.99, "film's_density_g/cm³": 6.15}, "charge": "−1", "hydrogen_is": "H on metal", "metals_about_the_vacant_site_in_the_perfect_film": "In2Ga2", "atoms_within_4_Å_of_the_defect_or_described_below,_by_their_numbers_in_this_cell,_xyz_in_Å": "the vacant site: 0.52 0.13 0.61; H 173: 0.00 0.00 0.00; Ga 57: -0.80 1.01 -0.93; Ga 51: 1.78 -0.78 0.19; In 29: 1.43 0.91 2.32; O 125: 1.49 -1.16 -1.62; O 95: -2.46 0.30 0.51; O 167: -0.58 1.19 2.84; O 135: -1.42 -0.03 -2.32; Zn 66: -0.29 -1.66 -2.18; In 3: -1.63 -0.59 2.21; O 151: -1.14 2.65 -0.17; O 147: 0.67 1.97 -2.00; O 164: 1.67 -2.51 0.98; O 74: 2.64 2.46 0.46; O 134: 3.53 -0.16 -0.39; O 73: -0.80 -3.08 -0.93; O 158: -1.51 -2.62 1.53; O 168: 2.01 -0.64 3.78; Ga 39: 0.19 -3.59 0.65; Ga 42: 2.32 2.64 -1.34; Ga 40: 4.09 1.29 0.57; In 2: -2.95 2.37 0.89", "about_this_form": ["In r²SCAN this form's highest filled level lies over the conduction edge or within 0.3 eV of it, so in a larger cell the band may take its electrons.", "Its H is bonded as at charge +1, and metals nearby trap the two further electrons. Except in Ga-rich films with no In, such forms nearly always lie over their site's form at +1 in HSE06, even with the Fermi level at the conduction edge."], "nuclei": [{"nucleus": "²H of atom 173", "is": "an H on metal", "neighbours_(and_how_many_O_each_metal_has)": "Ga at 1.59 Å (4 O), Ga at 1.96 Å (3 O); nearest O at 2.49 and 2.53 Å", "C_Q_MHz": {"r²SCAN": 0.077, "LAK": 0.079, "HSE06": 0.079}, "η": {"r²SCAN": 0.18, "LAK": 0.18, "HSE06": 0.18}}, {"nucleus": "¹⁷O of atom 125", "is": "the most changed O within 4 Å", "neighbours_(and_how_many_O_each_metal_has)": "Ga at 1.88 Å (3 O), Zn at 1.93 Å (4 O), In at 2.14 Å (6 O)", "from_the_defect_Å": 2.49, "in_the_perfect_film": "Ga at 1.81 Å (4 O), Zn at 1.95 Å (4 O), In at 2.18 Å (6 O)", "moved_from_there_Å": 0.32, "in_the_perfect_film_in_r²SCAN": {"C_Q_MHz": 2.64, "η": 0.48}, "C_Q_MHz": {"r²SCAN": 4.14, "LAK": 3.87, "HSE06": 4.32}, "η": {"r²SCAN": 0.37, "LAK": 0.38, "HSE06": 0.39}}, {"nucleus": "⁷¹Ga of atom 57", "is": "the nearest metal to an H on metal", "neighbours": "O at 1.83, 1.84, 2.06 and 2.30 Å; H at 1.59 Å; nearest metal Zn at 3.00 Å", "from_the_defect_Å": 1.59, "in_the_perfect_film": "O at 1.84, 1.86, 1.97, 2.05 and 2.13 Å; nearest metal In at 3.08 Å", "moved_from_there_Å": 0.24, "in_the_perfect_film_in_r²SCAN": {"C_Q_MHz": -25.4, "η": 0.28}, "C_Q_MHz": {"r²SCAN": 32.1, "LAK": 32.5, "HSE06": 33.1}, "η": {"r²SCAN": 0.52, "LAK": 0.5, "HSE06": 0.53}}, {"nucleus": "¹¹⁵In of atom 29", "is": "a metal with a share of the trapped electrons", "neighbours": "O at 2.10, 2.20 and 2.21 Å; nearest metal Ga at 2.74 Å", "from_the_defect_Å": 2.1, "in_the_perfect_film": "O at 2.07, 2.14, 2.16, 2.24, 2.25 and 2.62 Å; nearest metal Ga at 3.10 Å", "moved_from_there_Å": 0.17, "s_electrons_gained_in_r²SCAN": 0.2, "in_the_perfect_film_in_r²SCAN": {"C_Q_MHz": 208, "η": 0.55}, "C_Q_MHz": {"r²SCAN": -283, "LAK": -297, "HSE06": -303}, "η": {"r²SCAN": 0.1, "LAK": 0.09, "HSE06": 0.09}}, {"nucleus": "⁷¹Ga of atom 51", "is": "a metal with a share of the trapped electrons", "neighbours": "O at 1.88, 1.90 and 1.94 Å; H at 1.96 Å; nearest metal In at 2.74 Å", "from_the_defect_Å": 1.61, "in_the_perfect_film": "O at 1.81, 1.84, 1.85 and 1.88 Å; nearest metal Ga at 3.10 Å", "moved_from_there_Å": 0.39, "s_electrons_gained_in_r²SCAN": 0.05, "in_the_perfect_film_in_r²SCAN": {"C_Q_MHz": -12.2, "η": 0.97}, "C_Q_MHz": {"r²SCAN": -20.8, "LAK": -22.3, "HSE06": -21.7}, "η": {"r²SCAN": 0.9, "LAK": 0.84, "HSE06": 0.92}}], "other_atoms_within_4_Å": {"columns": "the atom (and its neighbours), its distance from the defect in Å, C_Q in MHz in the perfect film in r²SCAN, the same here in r²SCAN, LAK and HSE06, and η here in r²SCAN", "rows": ["O 95 (In3Ga) 2.53 1.83 2.44 2.27 2.55 0.38", "O 167 (In2Ga) 2.71 4.94 4.93 4.52 5.21 0.91", "O 135 (InGaZn) 2.71 6.76 6.05 5.70 6.22 0.39", "Zn 66 (4 O) 2.76 9.7 11.0 11.1 11.2 0.70", "In 3 (5 O, was 6 O) 2.77 265 274 272 286 0.11", "O 151 (In2Ga) 2.89 4.60 4.51 4.15 4.80 0.33", "O 147 (InGa3, was Ga3) 2.89 4.84 4.45 4.28 4.54 0.58", "O 164 (Ga3) 2.90 5.52 6.04 5.70 6.21 0.28", "O 74 (Ga2Zn, was InGa2Zn) 3.15 2.74 3.58 3.47 3.77 0.93", "O 134 (InGa2) 3.19 4.95 4.50 4.26 4.61 0.22", "O 73 (In2GaZn) 3.32 -2.72 -2.57 -2.55 -2.57 0.89", "O 158 (In3Ga) 3.39 2.06 2.08 2.02 2.13 0.32", "O 168 (In2Ga) 3.59 4.87 4.87 4.61 5.11 0.63", "Ga 39 (5 O) 3.65 5.0 -6.1 -6.3 -6.5 0.94", "Ga 42 (4 O) 3.66 15.6 19.9 19.8 20.6 0.30", "Ga 40 (4 O) 3.76 -12.3 16.3 16.4 16.9 0.41", "In 2 (5 O) 3.88 154 159 157 166 0.38"]}, "run_times": ["r²SCAN ground state, with core levels and field gradients, in VASP, 2 runs (174 atoms): 781 to 928 s each on 16 vCPUs (AMD EPYC, Intel Xeon).", "LAK ground state, with core levels and field gradients, in VASP (174 atoms): 977 s on 16 vCPUs (AMD EPYC).", "HSE06 ground state, with core levels and field gradients, in VASP (174 atoms): 3,252 s on 16 vCPUs (AMD EPYC)."]}